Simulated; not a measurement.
{"formula": "Sc4CuAl3", "space_group": "P4/mmm", "property": "Bader charges", "method": {"name": "r²SCAN, with Bader's analysis of the density", "program": "our DFT code", "known_error": "In our tests on over 100 crystals, our DFT code's and VASP's mean charges of an element differed by 0.01 e in the median, and by about 0.3 e at most, in perchlorates, where our DFT code's match a calculation with all the electrons."}, "notes": ["Sites are numbered by element in the order of the structure's list, and are given only where an element's atoms differ by 0.05 e or more.", "A Bader charge is not an oxidation state: in a salt it's usually smaller, and in an alloy it also counts how the atoms share the space.", "Our own script averages the atoms' charges, and gives any maximum of the density on a bond between two like atoms of a non-metal or metalloid to those atoms.", "Electrons between the atoms, as in an electride, count as an atom's unless the density has a maximum there."], "values": {"mean_charges_e": {"Sc": 1.34, "Cu": -1.45, "Al": -1.31}, "charges_of_unlike_sites_e": {"Sc1": 1.4, "Sc2": 1.28}, "mean_basin_volumes_Å3": {"Sc": 12.4, "Cu": 21.8, "Al": 26.2}}, "structure": {"cell": {"a": 3.204, "c": 14.625}, "sites": [["Sc", "2g", 0, 0, 0.1111], ["Sc", "2g", 0, 0, 0.3702], ["Cu", "1c", 0.5, 0.5, 0], ["Al", "1d", 0.5, 0.5, 0.5], ["Al", "2h", 0.5, 0.5, 0.24]], "relaxed_in": "r²SCAN", "starting_structure": "a calculated one from the Alexandria database"}, "ground_state": {"method": "r²SCAN", "program": "our DFT code", "energy_above_hull_meV_per_atom": 27, "magnetic_order": "none"}, "run_times": {"this_property": ["Our DFT code, r²SCAN single point with Bader charges (8 atoms, 576 k-points): 18 s on 4 vCPUs (AMD EPYC)."]}}